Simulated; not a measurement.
{"formula": "Hf3ZrO8", "space_group": "P-1", "property": "point defect", "of": {"defect": "Zr on Hf's site", "site": ["Hf", "2i", 0.2232, 0.2082, 0.4791]}, "method": {"name": "HSE06 supercell at one k-point, with the atoms held where r²SCAN left them after a search in PBEsol, and corrected for its size", "program": "VASP 6.6.1, with our DFT code for the band gap and the permittivities, and pydefect 0.10.1 for the correction", "known_error": "This sort of defect wasn't checked systematically, but donors' levels deeper than 0.1 eV were 0.3 eV from measured ones on average, and anion vacancies' 0.5 eV."}, "notes": ["An electron that might trap itself beside it wasn't sought.", "The remaining notes are on the crystal's structure and ground state.", "The gap in r²SCAN is typically 20 to 30% too narrow, by our tests."], "caution": "Some of these results are doubtful; see the notes after them.", "values": {"stable_charges": null, "transition_levels": null}, "structure": {"cell": {"a": 5.124, "b": 5.304, "c": 10.385, "alpha": 89.94, "beta": 89.92, "gamma": 80.54}, "sites": [["Hf", "2i", 0.2232, 0.2082, 0.4791], ["Hf", "2i", 0.2236, 0.2084, 0.9794], ["Hf", "2i", 0.2244, 0.7089, 0.7712], ["Zr", "2i", 0.224, 0.7088, 0.2711], ["O", "2i", 0.0497, 0.9791, 0.1281], ["O", "2i", 0.0504, 0.4769, 0.1206], ["O", "2i", 0.0526, 0.9777, 0.6284], ["O", "2i", 0.0536, 0.4797, 0.6207], ["O", "2i", 0.4289, 0.3458, 0.8335], ["O", "2i", 0.4303, 0.342, 0.3333], ["O", "2i", 0.4306, 0.844, 0.4175], ["O", "2i", 0.4314, 0.8451, 0.9164]], "relaxed_in": "r²SCAN", "starting_structure": "an ordered model of a disordered alloy, made by putting other elements into a structure from the Materials Project or the Crystallography Open Database and relaxing it with the learned potential PET-OMat"}, "ground_state": {"method": "r²SCAN", "program": "our DFT code", "energy_above_hull_meV_per_atom": 0, "magnetic_order": "none"}, "notes_on_the_results": {"notes": ["Charges from +2 to −2 were calculated, in a supercell of 96 atoms whose images lie 10.6 Å apart. There, at one mean-value k-point, away from Γ, VASP relaxed 16 defect structures with PBEsol, and then, with r²SCAN, the best at each charge that the defect held. A relaxation stops, often at its first step in the second functional, once it is predicted to gain under 4 meV more in the first or 8 meV in the second, and that gain is counted. One that runs out of steps may have up to 50 meV left. The size correction (after Kumagai and Oba) uses a static permittivity of 15 to 21 by axis. Of three sites it is on the one that is lowest at a charge of 0, by 0.00 and 0.00 eV in PBEsol. Its other charges were started only there, and on another site its levels may differ.", "VASP then ran HSE06 on five of the defect's structures and on the perfect cell, with the atoms held. Those are the states that were stable in r²SCAN or might become so, and the hybrid hasn't tested any other charge. The valence-band top is the perfect cell's highest level, moved by r²SCAN's step from its k-point to the true top, and the gap of 5.5 eV is HSE06's by our DFT code. These values leave out spin–orbit coupling, which hardly changes the ground state's gap.", "Its levels in HSE06 aren't settled, since the study in r²SCAN, with self-interaction taken out, traps a hole on it, and the hybrid binds it less than that study does, and by under 0.6 eV if at all, on a structure from that study.", "Counting from the valence-band top, the study from r²SCAN's energies, in the same gap, has (+1/0) at 0.35 eV. That study's energy at a charge of +1 isn't plain r²SCAN's, whose self-interaction tends to spread a carrier. The trapped hole's energy is taken from its orbital, as calculated in the same structure without that carrier. Not all of that study's levels are settled.", "These further numbers aren't settled. By HSE06's own states, at +2, +1, 0, −1 and −2, the metastable (+1/0) lies 0.10 eV above the valence-band top, (+2/0) lies 0.26 eV above the valence-band top and (0/−1) lies 0.01 eV below the conduction-band bottom. The energy of so spread an electron depends on the cell. At its one k-point, the perfect crystal's lowest empty level lies 0.09 eV above the conduction-band bottom, and the electron gains up to 0.12 eV by exchange with itself."]}, "run_times": {"this_property": ["Our DFT code, r²SCAN single point (24 atoms, 40 k-points): 18 s on 4 vCPUs (AMD EPYC).", "Our DFT code, HSE06 single point with band energies (24 atoms, 18 k-points, bands at 2 k-points): 1.8 min on 16 vCPUs (AMD EPYC).", "Our DFT code, r²SCAN single point with band energies (24 atoms, 72 k-points, bands at 4 k-points): 12 s on 16 vCPUs (AMD EPYC).", "Our DFT code, r²SCAN DFPT Γ-point phonons, permittivity and Born charges with their ground state (24 atoms, 40 k-points, further k-points of its own for the field's response): 94 s on 16 vCPUs (AMD EPYC).", "pydefect, finite-size charge corrections, 26 runs: 2 to 7 s each on 4 vCPUs (AMD EPYC), summing to 83 s.", "Its runs, timed or not, include those on the perfect crystal, and the semilocal search for the defect's structures."]}}